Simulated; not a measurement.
{"formula": "Rb2SbClF6", "space_group": "C2/m", "property": "spin–orbit splittings at the band edges", "method": {"name": "r²SCAN with spin–orbit coupling", "program": "dft", "known_error": "In our tests on 11 semiconductors with no atom heavier than tellurium, r²SCAN's split-off energies were typically 5% under the measured ones (in Carrier and Wei, arXiv:cond-mat/0403409), while its gaps are usually too narrow, and its spin splittings have had only one test against measurement (Sakano et al., arXiv:1205.3005)."}, "notes": ["The bands, and so the gap, were made self-consistent with spin–orbit coupling, with no atom moved.", "The crystal has an inversion, which with time reversal keeps every level twofold, so no band's spins are split.", "The remaining notes are on the crystal's structure and ground state.", "The gap of a halide in r²SCAN is typically 25 to 35% too narrow, by our tests."], "structure": {"cell": {"a": 11.549, "b": 8.226, "c": 5.182, "beta": 112.02}, "sites": [["Rb", "4i", 0.3183, 0, 0.8538], ["Sb", "2a", 0, 0, 0], ["Cl", "2d", 0, 0.5, 0.5], ["F", "4i", 0.0928, 0, 0.3872], ["F", "8j", 0.1103, 0.1619, 0.9636]], "relaxed_in": "r²SCAN", "starting_structure": "a calculated one from the Alexandria database"}, "values": {"r²SCAN_gap_without_the_coupling_eV": 2.98, "r²SCAN_gap_with_the_coupling_eV": 2.98, "valence_top_at": "Γ", "conduction_bottom_at": "Γ", "valence_spin_splitting_meV": 0, "valence_spin_splitting_coefficient_α_eV_Å": 0, "conduction_spin_splitting_meV": 0, "conduction_spin_splitting_coefficient_α_eV_Å": 0}, "ground_state": {"method": "r²SCAN", "program": "dft", "energy_above_hull_meV_per_atom": 52, "magnetic_order": "none"}, "notes_on_the_results": {"notes": ["Without the coupling, neither edge is a threefold level that lies clear of the other bands, so no split-off energy is given.", "The remaining notes are on the crystal's structure and ground state.", "The crystal's relaxation began in space group P-1 with 10 atoms in the primitive cell, and ended within 0.03 Å of the higher symmetry of space group C2/m."]}, "run_times": {"this_property": ["r²SCAN+SOC single point with band energies (10 atoms, 45 k-points, with a search for the band edges over many further k-points): 10 s on 16 vCPUs (Intel Xeon)."]}}